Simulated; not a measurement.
{"formula": "Cs2MnInCl6", "space_group": "R-3m", "property": "refractive index and optical absorption", "method": {"name": "r²SCAN+U+rVV10 by independent particles, moved to HSE06's gap, without excitons, local fields, phonons or spin–orbit coupling", "program": "dft", "known_error": "We have no test on magnets, and in our tests on 54 other crystals with direct gaps over 1.2 eV, it missed the refractive index measured below the gap by 3% on average."}, "notes": ["In a magnet one shift for all transitions is crude, and those within an ion's own shell, which colour many such crystals, are missing.", "Spin–orbit coupling, which is left out, may change the gap and this spectrum.", "HSE06 can hold up moments and open a false gap in a compound that is really a metal, as many with one d electron or a mixed valence are.", "The onsets share the error of HSE06's gap. We have no test on such magnets, and in our tests on 44 magnetic insulators of 3d metals HSE06 missed the measured gap by 0.7 eV on average.", "The remaining notes are on the crystal's structure and ground state.", "In our tests on five chlorides and bromides, the gap in r²SCAN with a U was up to 1.5 eV too narrow.", "r²SCAN+U+rVV10 can choose the wrong magnetic order, or give one to a crystal that really has none."], "caution": "The crystal's structure or ground state is in some doubt; see the notes after the results.", "structure": {"cell": {"a": 7.38, "c": 37.457}, "sites": [["Cs", "6c", 0, 0, 0.1245], ["Cs", "6c", 0, 0, 0.3729], ["Mn", "6c", 0, 0, 0.2483], ["In", "3a", 0, 0, 0], ["In", "3b", 0, 0, 0.5], ["Cl", "18h", 0.1596, 0.8404, 0.7178], ["Cl", "18h", 0.1643, 0.8357, 0.4616]], "relaxed_in": "r²SCAN+U+rVV10 (U = 1.7 eV on Mn)", "starting_structure": "a calculated one from the Alexandria database"}, "values": {"refractive_index_at_long_wavelengths": 1.95, "electronic_permittivity": 3.82, "refractive_index_at_589_nm": 1.33, "refractive_index_at_589_nm_by_polarisation": {"across c": 1.73, "along c": 0.54}, "birefringence_at_long_wavelengths": 0.137, "birefringence_at_589_nm": 1.187, "abbe_number": null, "onset_of_direct_absorption_at_1_per_μm_eV": 1.72, "onset_above_band_gap_eV": 0.91, "onset_of_direct_absorption_at_10_per_μm_eV": 1.82, "direct_absorption_at_589_nm_per_μm": 3.5, "efficiency_of_an_ideal_solar_cell_0.5_μm_thick_by_direct_absorption_percent": 7.6}, "ground_state": {"method": "r²SCAN+U+rVV10", "program": "dft", "energy_above_hull_meV_per_atom": 53, "magnetic_order": "antiferromagnetic"}, "notes_on_the_results": {"notes": ["Every transition is moved up by 0.48 eV, which makes the least direct gap 1.71 eV, as in HSE06. The band gap in HSE06 is 0.81 eV, and without phonons nothing is absorbed between the two.", "The transition across r²SCAN+U+rVV10's least direct gap is allowed: its Kane energy 2|p|²/m is 1.11 eV, as a mean over polarisations (0.00 across c and 3.3 along c).", "Some polarisation reaches 1 per μm at 1.71 eV, and at 1.80 eV all of them do, a spread of 0.09 eV. By axis, it is first reached at 1.80 eV across c and 1.71 eV along c.", "Up to 9 eV, the mean ε₂, smoothed by 0.1 eV, has peaks of 4.3 at 1.9 eV, 1.8 at 4.4 eV and 2.7 at 6.5 eV.", "Light of 589 nm lies above the direct gap, so the index there is the real part of a complex one, which we haven't tested and which can change fast with the wavelength. The mean index doesn't rise from 656 nm to 486, where it is 2.24 and 1.76, so it has no Abbe number.", "The mean indices, the absorption, its onsets and the efficiency are from n and k averaged over the three principal polarisations, whose permittivities are the eigenvalues of the complex tensor. The electronic permittivity is the mean of those eigenvalues in the static limit, and so needn't be the mean index squared. At 589 nm the three polarisations have indices of 0.54, 1.73 and 1.73, and coefficients 4πk/λ of 7.4, 1.6 and 1.6 per μm. Where the polarisations differ much, a real film or powder can be far from their mean, depending on its grains' size and orientation. Strong transitions at lower photon energies push at least one polarisation's ε₁ near or below zero there. Local fields and those transitions' lifetimes would move and weaken that resonance, so the values at this wavelength are only rough.", "Sunlight (AM1.5G) offers 53.6 mA/cm² above the band gap of 0.81 eV, of which a film 500 nm thick on a mirror, with no reflection at its front, absorbs 16.6 by direct transitions. With only the radiative loss of a perfect absorber with that gap, a film's efficiency would be 7.6%. With so indirect a gap a real film also absorbs with a phonon's help, as silicon does, and could be far more efficient.", "The remaining notes are on the crystal's structure and ground state.", "The crystal's relaxation began in space group Fm-3m with 10 atoms in the primitive cell, and didn't keep that symmetry.", "Against the structure on which the magnetic orders were first compared, the lowest one's relaxation strains the crystal by up to 3.4% and shifts atoms by up to 0.29 Å."]}, "run_times": {"this_property": ["HSE06 single point with band energies, 2 runs (40 atoms, 16 k-points, spin-polarised): 96 s (bands at 1 k-point) and 3.2 min (bands at 2 k-points) on 32 vCPUs (Intel Xeon).", "PBEsol+U single point, 2 runs (40 atoms, 4 k-points, spin-polarised): 12 to 15 s each on 4 vCPUs (Intel Xeon).", "PBEsol+U search for the lowest filling of the orbitals (40 atoms, 4 k-points, spin-polarised, light settings): 54 s on 4 vCPUs (Intel Xeon).", "r²SCAN+U+rVV10 single point with independent-particle optics (40 atoms, 128 k-points, 402 bands, k·p interpolation between the k-points, spin-polarised): 4.5 min on 16 vCPUs (Intel Xeon).", "r²SCAN+U+rVV10 single point with independent-particle optics (40 atoms, 128 k-points, 1 k-point for the optics, 82 empty bands, spin-polarised): 1.9 min on 16 vCPUs (Intel Xeon).", "Together these used 4.4 vCPU-hours."]}}